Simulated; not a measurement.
{"molecule": "SiMe(OMe)", "what": "The cross section and rate for the ionisation of methoxo(methyl)silicon by electrons, with its polarisability, in the gas", "formula": "C2H6OSi", "ligands": {"Me": "methyl", "OMe": "methoxo"}, "about": "Each species is calculated as one molecule in vacuum, in its lowest form found. Molecules are chosen to fill series, and some have never been made.", "series": ["The ions of MMe(OMe), in the gas", "The ions of Si(OMe)X, in the gas", "The ions of SiMeX, in the gas", "The ions of SiMeₙ(OMe), in the gas", "The ions of SiMe₂₋ₙ(OMe)ₙ, in the gas", "The ions of SiMe(OMe)ₙ, in the gas"], "method": {"structure": "The lowest form found of the neutral, a singlet, from starts that the learned potential OrbMol-v2 proposed. It was relaxed in ωB97X-D3(BJ), in PySCF.", "cross_section": "The binary-encounter-Bethe (BEB) model of Kim and Rudd (Phys. Rev. A 50, 3954), a formula with no fitted constant, on the binding and kinetic energies of Hartree–Fock orbitals from PySCF 2.15.1. Those are in def2-TZVP. The level with the largest share (96%) of the orbital that ωB97X-D3(BJ)'s ion lacks is moved to ωB97M-V's vertical ionisation energy, as is any that lies above that, and the others keep Hartree–Fock's energies, which are often too deep. The rates depend strongly on those levels, so they're rougher than the peak. It's the total over all the ions that a collision gives, but leaves out excitation followed by autoionisation. Orbitals of like energies are listed together. Atoms beyond Ne have that basis uncontracted, and SBKJC core potentials, after Huo and Kim (Chem. Phys. Lett. 319, 576). Ionisation from those cores is left out.", "on_G₀W₀'s_levels": "The same sum, on ωB97X-D3(BJ)'s orbitals in that basis, with their binding energies from PySCF's G₀W₀ (density-fitted, by analytic continuation), and with no level moved. Each estimates a band of the photoelectron spectrum, without spin–orbit coupling, though beyond about 20 eV a real band often breaks up into satellites. Levels that DFT puts deeper than 40 eV only keep DFT's energies, and are marked so. A level's make-up is Löwdin's, in the free atoms' orbitals.", "dipole_and_polarisability": "ωB97M-V without its VV10 term, in PySCF, with all electrons in x2c-TZVPPall and diffuse functions. The polarisability is the electronic part alone, from the dipole in small static fields."}, "checks_against_measurements": ["On 13 measured peak cross sections of main-group molecules (etchants, CO2 and halides of Si, Ga, Ge and Sn), BEB on Hartree–Fock's levels is off by a mean of 1.54 Å² (20.6%), and it misses the limits that were set beforehand (20% in values, 50% in their differences, and 85% of those with the right sign). Its mean signed error is -9.8%, and its largest is 3.71 Å². Its differences between related molecules are 38% off, and 10 of the 11 that are clearly not zero have the right sign. On those 13, BEB on G₀W₀'s levels is off by 22.7%, and misses the limits too. On 7 more (alcohols, oxides of nitrogen and C2H2), which are too few to judge, the two are off by 12.5% and 20.6%, or 16.1% and 19.5% with a rough value for SiMe4.", "The rates, and the cross sections away from the peak, aren't checked.", "On 240 measured photoelectron bands up to 20 eV, of 50 small closed-shell molecules with no metal (matched in order), G₀W₀ is off by a mean of 0.24 eV (1.6%) and at most 1.0 eV, which passes the limit of 3% that was set beforehand. On 58 measured first bands of closed shells, many with heavy atoms, G₀W₀ is off by a mean of 0.15 eV (1.3%) and at most 0.5 eV, which passes the limit of 3% that was set beforehand. Radicals' aren't checked.", "On 16 measured polarisabilities (of hydrides, halides, three metallocenes and OsO4), ωB97M-V is off by a mean of 0.31 Å³ (3.6%), which passes the limit of 6% that was set beforehand, as do its trends. It had no case like this one, so this counts as unchecked."], "vertical_ionisation_energy_eV": {"ωB97M-V": 8.37, "PBE0-D3(BJ)": 8.22, "r²SCAN-D4": 8.11, "B2GP-PLYP-D3(BJ)": 8.27, "CCSD(T)": 8.44}, "Hartree–Fock_orbitals_[binding_eV,kinetic_eV,electrons]": [[8.5, 20.2, 2, "moved to the ionisation energy"], [12.6, 48.5, 2], [13.1, 41.2, 2], [14.0, 34.8, 2], [15.0, 24.4, 4], [17.0, 39.8, 2], [17.1, 34.4, 2], [18.9, 39.5, 2], [25.0, 38.9, 2], [25.8, 34.2, 2], [36.8, 69.0, 2], [305.8, 435.9, 4], [559.4, 794.4, 2]], "BEB_cross_section_Å²": {"10 eV": 0.437, "12 eV": 0.946, "15 eV": 1.87, "20 eV": 4.12, "30 eV": 7.43, "50 eV": 10.1, "70 eV": 10.6, "100 eV": 10.2, "200 eV": 8.06, "500 eV": 4.7, "1000 eV": 2.84}, "its_peak": {"eV": 72, "Å²": 10.6}, "BEB_rate_coefficient_for_Maxwellian_electrons_m³_per_s": {"kT = 2 eV": {"value": 4.9e-16, "with_the_methods'_highest_and_lowest_ionisation_energies": [4.7e-16, 5.9e-16]}, "kT = 3 eV": {"value": 3e-15, "with_the_methods'_highest_and_lowest_ionisation_energies": [3e-15, 3.4e-15]}, "kT = 5 eV": {"value": 1.6e-14, "with_the_methods'_highest_and_lowest_ionisation_energies": [1.6e-14, 1.8e-14]}, "kT = 10 eV": {"value": 7.7e-14, "with_the_methods'_highest_and_lowest_ionisation_energies": [7.7e-14, 8e-14]}}, "on_G₀W₀'s_levels": {"G₀W₀_levels_[binding_eV,kinetic_eV,electrons,make-up]": [[8.5, 23.4, 2, "39% Si 3p, 29% Si 3s"], [11.5, 50.3, 2, "62% O 2p"], [12.1, 46.1, 2, "46% O 2p, 26% C 2p"], [13.2, 34.4, 2, "44% C 2p"], [14.2, 24.6, 4, "56% C 2p, 32% H 1s"], [15.7, 37.6, 2, "42% C 2p, 32% O 2p"], [15.9, 33.2, 2, "47% C 2p, 26% O 2p"], [17.3, 38.8, 2, "41% O 2p, 27% C 2p"], [22.2, 40.2, 2, "45% C 2s, 36% H 1s"], [22.9, 35.1, 2, "44% C 2s, 30% H 1s"], [31.2, 69.1, 2, "66% O 2s"], [279.8, 435.5, 4, "99% C 1s", "DFT's"], [523.1, 793.8, 2, "100% O 1s", "DFT's"]], "BEB_cross_section_Å²": {"10 eV": 0.351, "12 eV": 0.847, "15 eV": 2.04, "20 eV": 4.63, "30 eV": 8.26, "50 eV": 11.1, "70 eV": 11.6, "100 eV": 11.2, "200 eV": 8.75, "500 eV": 5.09, "1000 eV": 3.07}, "its_peak": {"eV": 70, "Å²": 11.6}, "BEB_rate_coefficient_for_Maxwellian_electrons_m³_per_s": {"kT = 2 eV": 4.7e-16, "kT = 3 eV": 3.1e-15, "kT = 5 eV": 1.8e-14, "kT = 10 eV": 8.5e-14}, "agreement": "Its first level, at 8.52 eV, is 2% above ωB97M-V's vertical ionisation energy. Its peak is 9% above that on Hartree–Fock's levels, and its rate at kT = 3 eV is 2% above theirs."}, "in_ωB97M-V": {"dipole_moment_D": 0.67, "mean_polarisability_Å³": 9.57}, "atoms_in_ωB97X-D3(BJ)_Å": "Si 0.000 0.000 0.000; C 0.744 1.480 -0.910; H 0.468 1.498 -1.967; H 1.837 1.464 -0.828; H 0.400 2.410 -0.442; C 0.448 -0.508 2.613; O 0.679 0.311 1.477; H -0.219 -1.346 2.376; H 1.402 -0.902 2.971; H -0.005 0.095 3.403", "run_times": ["ωB97X-D3(BJ) relaxations of a neutral species, with its vibrations, and its single points in four functionals and with spin–orbit coupling, and its ions at that structure, its Hartree–Fock orbitals and its dipole in small fields, in PySCF (10 atoms): 446 s on 4 vCPUs (AMD EPYC).", "a repeat of a neutral's Hartree–Fock orbitals, in PySCF (10 atoms): 8 s on 16 vCPUs (AMD EPYC).", "ωB97X-D3(BJ) single points of a neutral and its cation, with the neutral's Hartree–Fock orbitals and G0W0 levels, in PySCF (10 atoms): 39 s on 4 vCPUs (AMD EPYC)."]}